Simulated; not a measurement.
{"formula": "La3Pd3Au", "space_group": "C2/m", "property": "plasma frequency and Fermi velocity", "method": {"name": "r²SCAN", "program": "The DFT code and BoltzTraP2 26.3.1", "known_error": "In our tests on 28 metals, its plasma frequencies missed the measured ones by 13% in the median and were mostly too high, most of all in the magnets Fe and FeSn, at 1.7 and 2.6 times the measured."}, "notes": ["BoltzTraP2 interpolated the bands from 3727 irreducible k-points. The sums over the Fermi surface are at 300 K, without spin–orbit coupling. The plasma frequency is Drude's, unscreened. All electrons are taken to have one mean free path λ, which isn't calculated. Correlations that make electrons heavier are left out."], "structure": {"cell": {"a": 10.999, "b": 4.107, "c": 15.92, "beta": 106.6}, "sites": [["La", "4i", 0.0265, 0, 0.3896], ["La", "4i", 0.1047, 0, 0.9239], ["La", "4i", 0.2285, 0, 0.2243], ["Pd", "4i", 0.3676, 0, 0.4695], ["Pd", "4i", 0.3818, 0, 0.9248], ["Pd", "4i", 0.5029, 0, 0.2243], ["Au", "4i", 0.2695, 0, 0.6271]], "relaxed_in": "r²SCAN", "starting_structure": "a calculated one from the Alexandria database"}, "values": {"plasma_frequency_eV": 3.24, "rms_fermi_velocity_1e5_m_per_s": 3.73, "resistivity_times_mean_free_path_1e-16_ohm_m2": 18.6, "lowest_plasma_frequency_eV": 3.08, "highest_plasma_frequency_eV": 3.45, "resistivity_times_mean_free_path_along_best_axis_1e-16_ohm_m2": 17.8, "resistivity_times_mean_free_path_along_worst_axis_1e-16_ohm_m2": 19.6}, "ground_state": {"method": "r²SCAN", "program": "dft", "energy_above_hull_meV_per_atom": 41, "magnetic_order": "none"}, "notes_on_the_results": {"notes": ["The plasma frequency is 3.45 eV at 8° from the normal to the ab plane, 3.19 along b and 3.08 at 8° from a, with a root mean square of 3.24. On their own k-mesh, these sums have 0.71 states per eV and atom at the Fermi level.", "The resistivity times λ is 17.8 × 10⁻¹⁶ Ω m² at 2° from c, 18.6 along b and 19.6 at 2° from the normal to the bc plane, with a harmonic mean of 18.6."]}, "run_times": {"this_property": ["r²SCAN single point with band energies, 14 runs (14 atoms, 144 k-points): from 21 s (bands at 64 k-points) to 2.4 min (bands at 746 k-points) on 16 vCPUs, summing to 19 min.", "BoltzTraP2, band interpolation and Boltzmann transport, 4 runs (14 atoms, 8 bands): from 2 s (64 irreducible k-points) to 7 s (1,332 irreducible k-points) on 4 vCPUs (Intel Xeon), summing to 14 s.", "BoltzTraP2, band interpolation and Boltzmann transport (14 atoms, 8 bands, 3,727 irreducible k-points): 33 s on 32 vCPUs (AMD EPYC).", "Together these used 5.3 vCPU-hours."]}}